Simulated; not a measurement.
{"formula": "TiNiAuZn", "space_group": "F-43m", "property": "plasma frequency and Fermi velocity", "method": {"name": "r²SCAN", "program": "The DFT code and BoltzTraP2 26.3.1", "known_error": "In our tests on 28 metals, its plasma frequencies missed the measured ones by 13% in the median and were mostly too high, most of all in the magnets Fe and FeSn, at 1.7 and 2.6 times the measured."}, "notes": ["BoltzTraP2 interpolated the bands from 120 irreducible k-points. The sums over the Fermi surface are at 300 K, without spin–orbit coupling. The plasma frequency is Drude's, unscreened. All electrons are taken to have one mean free path λ, which isn't calculated. Correlations that make electrons heavier are left out."], "values": {"plasma_frequency_eV": 4.8, "rms_fermi_velocity_1e5_m_per_s": 4.1, "resistivity_times_mean_free_path_1e-16_ohm_m2": 9.27}, "structure": {"cell": {"a": 6.121}, "sites": [["Ti", "4a", 0, 0, 0], ["Ni", "4c", 0.25, 0.25, 0.25], ["Au", "4d", 0.75, 0.75, 0.75], ["Zn", "4b", 0.5, 0.5, 0.5]], "relaxed_in": "r²SCAN", "starting_structure": "a calculated one from the Alexandria database"}, "ground_state": {"method": "r²SCAN", "program": "dft", "energy_above_hull_meV_per_atom": 84, "magnetic_order": "none"}, "notes_on_the_results": {"notes": ["On their own k-mesh, these sums have 0.75 states per eV and atom at the Fermi level."]}, "run_times": {"this_property": ["r²SCAN single point with band energies, 3 runs (4 atoms, 9×9×9 k-mesh): from 8 s (bands at 56 k-points) to 12 s (bands at 320 k-points) on 4 vCPUs, summing to 31 s.", "BoltzTraP2, band interpolation and Boltzmann transport, 2 runs (4 atoms, 4 bands): 6 s (56 irreducible k-points) and 7 s (120 irreducible k-points) on 4 vCPUs (AMD EPYC).", "Together these used 2.9 vCPU-minutes."]}}